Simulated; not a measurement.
{"formula": "RhSe2", "space_group": "Pa-3", "property": "relaxed structure and ground state", "method": {"name": "r²SCANh", "program": "dft", "in_general": "The crystal is relaxed with density functional theory in a plane-wave PAW code, using r²SCANh, a hybrid of r²SCAN with a tenth of exact exchange, with spin. DFT starts from a learned potential's guess (PET-MAD or PET-OMat) where that lies near the starting structure, and from the starting structure too where the guess goes far. A few collinear magnetic orders are tried wherever a moment survives, and the relaxation keeps the starting symmetry unless such an order lowers it. All this is at 0 K, for perfectly ordered crystals, without zero-point energy, spin–orbit coupling, a Hubbard U or long-range dispersion forces. Here r²SCAN relaxes each crystal first and searches its magnetic orders. r²SCANh then relaxes it again on a coarser k-mesh, and its energy is corrected to the usual mesh by the change that r²SCAN shows between the two. That leaves an error of about 2 meV per atom in an insulator, and up to 20 in a metal. Where both functionals give a crystal no moments and a gap of over 0.15 eV, and r²SCAN shows that the coarser mesh displaces its structure, that is corrected in the same way."}, "notes": ["r²SCANh began from r²SCAN's result, and ran on a coarser k-mesh. Its energy is corrected to the usual mesh by the change that r²SCAN shows between the two, which in a metal leaves it uncertain by 5 to 20 meV per atom."], "structure": {"cell": {"a": 6.044}, "sites": [["Rh", "4a", 0, 0, 0], ["Se", "8c", 0.3805, 0.3805, 0.3805]], "relaxed_in": "r²SCANh", "starting_structure": "a calculated one from the Materials Project", "before_relaxation": {"space_group": "Pa-3", "cell": {"a": 6.05}, "sites": [["Rh", "4a", 0, 0, 0], ["Se", "8c", 0.3773, 0.3773, 0.3773]]}}, "values": {"volume_Å3_per_atom": 18.4, "density_g_per_cm3": 7.85, "formation_energy_eV_per_atom": -0.492, "band_gap_eV": 0.0, "magnetic_order": "ferromagnetic", "net_spin_moment_μB_per_formula_unit": 0.99, "largest_atomic_spin_moment_μB": 0.68}, "notes_on_the_results": {"notes": ["Relaxed RhSe₂: space group Pa-3, 12 atoms in the primitive cell, 18.40 Å³ per atom, 7.85 g/cm³", "Neighbours: Rh has 6 Se at 2.52 Å [RhSe₆ octahedron, angles 85 to 95°]. Se has 1 Se at 2.50 Å and 3 Rh at 2.52 Å.", "Formation energy: −0.492 eV per atom, from fcc Rh (space group Fm-3m) and trigonal Se (space group P3_121).", "Magnetism: ferromagnetic, with a net moment of 0.99 μB per formula unit (μ₀M = 0.209 T). The moments within atomic spheres, whose radii are about 0.4 of each atom's shortest bond and so grow with it, are Rh 0.68, Se 0.09 μB. r²SCAN gives smaller moments or none. These came from a start with parallel high spins in r²SCANh. Opposed spins of that size weren't tried, so they may lie lower.", "r²SCAN had relaxed the crystal to 18.45 Å³ per atom.", "Band gap (r²SCANh): none, so it is a metal."]}, "run_times": {"this_calculation": ["r²SCAN single point, 10 runs (12 atoms): from 4 s (54 k-points) to 15 s (128 k-points, spin-polarised, light settings) on 4 vCPUs (AMD EPYC), summing to 85 s.", "r²SCAN single point, 6 runs (spin-polarised): from 7 s (12 atoms, 128 k-points, light settings) to 20 s (24 atoms, 64 k-points, light settings) on 16 vCPUs, summing to 77 s.", "r²SCAN relaxation (12 atoms, 250 k-points, 4 steps): 7 s on 16 vCPUs (Intel Xeon).", "r²SCAN+U single point, 15 runs (12 atoms): from 5 s (3×3×3 k-mesh, spin-polarised, light settings) to 17 s (54 k-points, spin-polarised) on 4 vCPUs (AMD EPYC), summing to 2.7 min.", "r²SCAN+U single point, 7 runs (spin-polarised): from 8 s (12 atoms, 432 k-points) to 3.6 min (24 atoms, 216 k-points) on 16 vCPUs, summing to 7.2 min.", "r²SCAN+U search for the lowest filling of the orbitals, 2 runs (12 atoms, 3×3×3 k-mesh, spin-polarised, light settings): 6 to 14 s each on 4 vCPUs (AMD EPYC).", "r²SCAN+U single point (24 atoms, 196 k-points, spin-polarised): 2.9 min on 32 vCPUs (AMD EPYC).", "r²SCANh single point, 4 runs (12 atoms, 54 k-points): from 28 s to 3.5 min (spin-polarised) on 16 vCPUs (AMD EPYC), summing to 7.2 min.", "PBEsol+U single point (12 atoms, 3×3×3 k-mesh, spin-polarised): 7 s on 4 vCPUs (AMD EPYC).", "r²SCANh relaxation, 2 runs (12 atoms, 54 k-points): 93 s (4 steps) and 4.5 min (spin-polarised, 5 steps) on 16 vCPUs (AMD EPYC).", "Together these used 7.7 vCPU-hours."]}}